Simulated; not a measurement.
{"formula": "Ba4Zn3Ga2", "space_group": "C2/m", "property": "magnetic moments under pressure", "method": {"name": "r²SCAN, from cells of slightly less and more volume with the shape and atoms relaxed, at 0 K", "program": "dft", "known_error": "In our tests of r²SCAN on three strongly magnetic metals, the net moment's fall with pressure was within 12% of the measured one in two of them, but three times too small in YFe₂, and in 29 crystals whose d ln m/d ln V was 1 or more, another meta-GGA found no magnetic order in half, and typically differed by a factor of two in the rest."}, "caution": "Some of these results are doubtful; see the notes after them.", "values": {"log_moment_slope_with_log_volume": null, "hydrostatic_bulk_modulus_GPa": 24.3}, "structure": {"cell": {"a": 17.32, "b": 4.271, "c": 7.91, "beta": 106.67}, "sites": [["Ba", "4i", 0.2394, 0, 0.1983], ["Ba", "4i", 0.4202, 0, 0.5989], ["Zn", "2a", 0, 0, 0], ["Zn", "4i", 0.0833, 0, 0.7671], ["Ga", "4i", 0.4139, 0, 0.0346]], "relaxed_in": "r²SCAN", "starting_structure": "a calculated one from the Alexandria database"}, "ground_state": {"method": "r²SCAN", "program": "dft", "energy_above_hull_meV_per_atom": 80, "magnetic_order": "ferromagnetic", "kind_of_order_is_decided_in_this_method": false}, "notes_on_the_results": {"notes": ["With 2% less and more volume (steps of 0.02 in ln V), and the shape and atoms relaxed, in the same magnetic order, the pressure changes by +0.51 and −0.46 GPa, which is a bulk modulus of 24.3 GPa. Each 1% of volume changes a by 0.42%, b by 0.22% and c by 0.40%, and the angles too.", "The integral of the spin density's size, which is 0.10 μB per atom, changes by −0.95% when squeezed and by +1.64% when stretched. Those make no single slope, as where the spin state changes. The squeezed side alone gives a d ln m/d ln V of 0.47 and the stretched side 0.82, and neither counts as a result.", "The remaining notes are on the crystal's structure and ground state.", "The magnetic order is undecided, since the lowest states are too close to rank with confidence. DFT often gives a metal weak moments that the real one lacks, so this one's may not be real."]}, "run_times": {"this_property": ["r²SCAN relaxation in a fixed cell, 9 runs (9 atoms, 405 k-points, spin-polarised): from 90 s (2 steps) to 5.1 min (4 steps) on 16 vCPUs (Intel Xeon), summing to 26 min."]}}